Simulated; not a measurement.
{"layers_of": "CH3O", "formula": "CH3O", "series": "Only the coverage changes.", "face": "RhAl(110)", "about": "Part of a network of reactions for the thermal atomic layer deposition of RhAl on itself. The slab was cut from the crystal at rev-vdW-DF2's lattice (a = 2.990 Å), and is 6.4 Å thick, with its lowest 50% of atoms held and Al and Rh outermost. In rev-vdW-DF2 it had the lowest surface energy of 8 endings of 5 low-index faces that aren't polar, each in its smallest cell, at chemical potentials midway between those of the film's equilibria with its two neighbouring solids. In rev-vdW-DF2's tests of this slab with Cl, CO and an adatom, a finer k-mesh than the energies' moved an energy of adsorption by up to 0.04 eV (2.3%), a wider cell (where the site was the same) by 0.009 eV (0.5%), and more held layers by 0.06 eV (3.7%), where the percentages are of those energies' mean size.", "method": "Plane-wave PAW DFT in our DFT code. rev-vdW-DF2 made the structures and vibrations, from starts that learned potentials proposed, and r²SCAN+rVV10, optB88-vdW and RPBE are single points on those structures. optB88-vdW is close kin to rev-vdW-DF2, so their agreement shows little. RPBE has no dispersion, so it binds large fragments too weakly, to the slab and to each other. A star marks what is adsorbed. Energies are electronic, with no zero-point energy unless they say so. PET-MAD ran with D3 dispersion. The slab is Al32Rh32, with its lowest 32 atoms held, in a cell of 1.01 nm² by 25 Å, with a dipole correction. Its k-mesh is 2×2 shifted for structures and 3×3 for energies, which are extrapolated from a Gaussian smearing of 0.2 eV. Each energy had a search for lower electronic states. rev-vdW-DF2's also tested for a magnet, and the other methods have spin only where it found one. Each layer is the lowest that was found with every copy whole and touching the slab, and with no atom of the slab over about 1.8 Å from its site. It has to repeat with the cell, so an order that doesn't fit is missed. Copies may not come within bonding distance, of about 1.25 single bonds, except by metal, Si or B atoms, or as bare P. Nothing here tests a layer against breaking up, or against a compound of the film.", "known_errors": ["Against 9 binding energies of H, O and small molecules on Ru, Rh and Ir, derived from measurements, the mean absolute error was 0.33 eV (29% of the mean size) in rev-vdW-DF2, 0.49 (43%) in r²SCAN+rVV10, 0.33 (29%) in optB88-vdW and 0.29 (25%) in RPBE. In rev-vdW-DF2, all of them were too strong. RPBE's error is mostly that of NH₃ and two alkanes, which it binds too weakly or not at all. In rev-vdW-DF2, 7 differences between them of over 0.2 eV (0.61 on average) were 25% off, and 100% had the right sign. So rev-vdW-DF2 missed our pass mark (0.2 eV and 25%, with differences under 50% off and 85% right in sign). Trends between faces are barely tested. No measured case had a halogen, a precursor or a large ligand, or was on Mo or a compound.", "Against the 7 densest layers seen in vacuum on Ru and Rh, the mean absolute error was 0.10 of a layer (17% of the mean size) in rev-vdW-DF2, 0.14 (23%) in r²SCAN+rVV10, 0.10 (17%) in optB88-vdW and 0.08 (14%) in RPBE. Ours end where one more molecule binds by under 30 kT, partly at assumed temperatures, and Cl's and Br's were 56% and 31% too dense in rev-vdW-DF2, though slow sticking may limit the measured ones. Against 2 measured falls of binding with coverage on Ru, the mean absolute error was 0.18 eV (41% of the mean size) in rev-vdW-DF2, 0.15 (34%) in r²SCAN+rVV10, 0.18 (40%) in optB88-vdW and 0.07 (16%) in RPBE. So rev-vdW-DF2 met our pass mark (20% in the layers, and 0.2 eV and 50% in the falls). No measured case was of a large ligand, or on Mo or a compound.", "For 42 random fragments and faces, a search twice as long from another seed differed by 0.010 eV a copy on average over 216 counts (4% of their mean change with coverage), and 0.24 at worst, where no atom of the slab had moved by over 0.8 Å. Where one had, it was 0.037 eV a copy on average over 69 counts (11% of their mean change with coverage), and 0.23 at worst.", "In 54 random cases with no spin in the narrower cells, VASP's r²SCAN+rVV10 gave the changes in a copy's mean energy with coverage within 0.011 eV of this program's on average (2.4% of their mean size), and 0.05 eV at worst."], "search": "At each count the learned potential PET-MAD began 80 to 96 relaxations, of ordered and random arrangements and of changes to the lowest. Another learned potential also ranked the lowest, with short anneals. DFT relaxed up to 5 of each count, and a lower one may exist.", "reaction": "CH4(g) + H2O(g) → CH3O* + 1.5 H2(g)", "how_to_read": "A further copy's energy is the mean for those added since the row before. Structures have z from the clean slab's highest atom, and leave out H. Distances between copies leave out H. Only the last listed copy vibrates, with everything else still, and it needn't be a typical one.", "clean_face_in_rev-vdW-DF2": {"sides_Å": [[10.36, 0.0], [-3.45, 9.76]], "repeats_of_its_smallest_cell": 8, "work_function_eV": 5.05, "highest_atoms_Å": "Al 6.90 6.10 -2.19; Al 1.73 6.10 -2.19; Al 5.18 3.66 -2.19; Al 8.63 1.22 -2.19; Al 0.00 3.66 -2.19; Al 3.45 1.22 -2.19; Al 3.45 8.54 -2.19; Al -1.73 8.54 -2.19; Rh 4.32 6.10 -2.25; Rh -0.86 6.10 -2.25; Rh 2.59 3.66 -2.25; Rh 6.04 1.22 -2.25; Rh 7.77 3.66 -2.25; Rh 0.86 1.22 -2.25; Rh 0.86 8.54 -2.25; Rh 6.04 8.54 -2.25; Al 5.18 7.32 0.00; Al 0.00 7.32 0.00; Al 3.45 4.88 0.00; Al 6.91 2.44 0.00; Al -1.72 4.88 0.00; Al 1.73 2.44 0.00; Al 5.18 0.00 0.00; Al 0.00 0.00 0.00; Rh 6.04 4.88 -0.18; Rh 0.87 4.88 -0.19; Rh 4.32 2.44 -0.19; Rh 7.77 0.00 -0.19; Rh -0.86 2.44 -0.18; Rh 2.59 0.00 -0.19; Rh 2.59 7.32 -0.19; Rh -2.59 7.32 -0.19"}, "layers": [{"copies": 1, "per_nm²": 1.0, "each_further_copy_eV": {"rev-vdW-DF2": 0.26, "r²SCAN+rVV10": 0.3, "optB88-vdW": 0.14, "RPBE": 1.06, "range": "0.92 eV, 209% of their mean size (0.16 eV without RPBE)", "signs": "agree"}, "in_rev-vdW-DF2": {"copies_by_their_bonds": {"O to 2 Al and 1 Rh": 1}, "bonds_to_the_slab_Å": {"O–Al": "1.97", "O–Rh": "2.32"}, "mean_bader_charge_e": -0.84, "work_function_eV": 4.43, "largest_move_of_a_slab_atom_Å": 0.17, "the_last_copy's_wavenumbers_cm-1": "84 106 139 228 281 316 944 1123 1141 1403 1434 1440 2941 3026 3031", "structure_Å": "C 1.43 8.14 2.68; O 1.25 8.27 1.24"}}, {"copies": 2, "per_nm²": 2.0, "each_further_copy_eV": {"rev-vdW-DF2": 0.22, "r²SCAN+rVV10": 0.24, "optB88-vdW": 0.08, "RPBE": 1.05, "range": "0.97 eV, 244% of their mean size (0.16 eV without RPBE)", "signs": "agree"}, "mean_of_all_copies_eV": {"rev-vdW-DF2": 0.24, "r²SCAN+rVV10": 0.27, "optB88-vdW": 0.11, "RPBE": 1.06}, "in_rev-vdW-DF2": {"copies_by_their_bonds": {"O to 2 Al and 1 Rh": 2}, "bonds_to_the_slab_Å": {"O–Al": "1.95 to 2.00", "O–Rh": "2.34"}, "to_the_nearest_other_copy_Å": "3.09", "mean_bader_charge_e": -0.84, "work_function_eV": 3.93, "largest_move_of_a_slab_atom_Å": 0.16, "the_last_copy's_wavenumbers_cm-1": "87 130 184 216 278 332 945 1120 1141 1401 1432 1441 2931 3015 3022", "structure_Å": "C 1.95 4.17 2.69; O 2.19 3.91 1.28; C -1.95 10.48 2.69; O -2.19 10.73 1.28"}}, {"copies": 4, "per_nm²": 4.0, "each_further_copy_eV": {"rev-vdW-DF2": 0.25, "r²SCAN+rVV10": 0.26, "optB88-vdW": 0.11, "RPBE": 1.09, "range": "0.98 eV, 229% of their mean size (0.15 eV without RPBE)", "signs": "agree"}, "mean_of_all_copies_eV": {"rev-vdW-DF2": 0.24, "r²SCAN+rVV10": 0.26, "optB88-vdW": 0.11, "RPBE": 1.07}, "in_rev-vdW-DF2": {"copies_by_their_bonds": {"O to 2 Al and 1 Rh": 4}, "bonds_to_the_slab_Å": {"O–Al": "1.99", "O–Rh": "2.37"}, "to_the_nearest_other_copy_Å": "3.12", "mean_bader_charge_e": -0.85, "work_function_eV": 3.14, "largest_move_of_a_slab_atom_Å": 0.13, "the_last_copy's_wavenumbers_cm-1": "104 129 204 216 271 335 941 1116 1139 1396 1430 1440 2916 2994 3005", "structure_Å": "C 3.57 6.63 2.71; O 3.95 6.36 1.34; C 6.78 8.02 2.71; O 6.41 8.28 1.34; C 0.12 1.74 2.71; O 0.49 1.48 1.34; C 3.33 3.14 2.71; O 2.96 3.40 1.34"}}, {"copies": 6, "per_nm²": 5.9, "each_further_copy_eV": {"rev-vdW-DF2": 0.41, "r²SCAN+rVV10": 0.49, "optB88-vdW": 0.25, "RPBE": 1.27, "range": "1.02 eV, 169% of their mean size (0.24 eV without RPBE)", "signs": "agree"}, "mean_of_all_copies_eV": {"rev-vdW-DF2": 0.3, "r²SCAN+rVV10": 0.34, "optB88-vdW": 0.16, "RPBE": 1.14}, "in_rev-vdW-DF2": {"copies_by_their_bonds": {"O to 2 Al and 1 Rh": 4, "O to 2 Al": 2}, "bonds_to_the_slab_Å": {"O–Al": "1.96 to 2.03", "O–Rh": "2.37 to 2.38"}, "to_the_nearest_other_copy_Å": "3.02 to 3.03", "mean_bader_charge_e": -0.86, "work_function_eV": 2.66, "largest_move_of_a_slab_atom_Å": 0.2, "the_last_copy_is_bonded": "O to 2 Al", "the_last_copy's_wavenumbers_cm-1": "86 136 180 197 271 332 968 1118 1137 1396 1430 1437 2911 2978 3005", "structure_Å": "C -0.20 9.04 2.69; O 0.39 8.80 1.40; C 4.99 9.02 2.70; O 5.57 8.79 1.40; C 5.56 1.71 2.78; O 5.59 1.49 1.36; C 0.37 1.72 2.77; O 0.41 1.49 1.36; C -0.23 5.66 2.73; O -0.47 5.89 1.33; C 4.96 5.65 2.73; O 4.70 5.89 1.33"}}, {"copies": 7, "per_nm²": 6.9, "each_further_copy_eV": {"rev-vdW-DF2": 0.58, "r²SCAN+rVV10": 0.72, "optB88-vdW": 0.34, "RPBE": 1.37, "range": "1.03 eV, 137% of their mean size (0.38 eV without RPBE)", "signs": "agree"}, "mean_of_all_copies_eV": {"rev-vdW-DF2": 0.34, "r²SCAN+rVV10": 0.39, "optB88-vdW": 0.18, "RPBE": 1.17}, "in_rev-vdW-DF2": {"copies_by_their_bonds": {"O to 2 Al and 1 Rh": 4, "O to 2 Al": 2, "O to 1 Al": 1}, "bonds_to_the_slab_Å": {"O–Al": "1.79 to 2.13", "O–Rh": "2.34 to 2.39"}, "to_the_nearest_other_copy_Å": "3.01 to 3.53", "mean_bader_charge_e": -0.85, "work_function_eV": 2.96, "largest_move_of_a_slab_atom_Å": 0.48, "the_last_copy_is_bonded": "O to 1 Al", "the_last_copy's_wavenumbers_cm-1": "84 109 152 185 200 423 1073 1137 1147 1415 1433 1441 2815 2864 2875", "structure_Å": "C 6.75 8.08 2.75; O 6.51 8.32 1.35; C -0.07 5.06 2.69; O -0.42 5.60 1.40; C 7.02 4.04 2.73; O 7.42 3.84 1.36; C 1.66 1.19 2.72; O 1.29 1.05 1.33; C 6.99 0.70 2.64; O 6.43 0.97 1.34; C 1.06 8.28 2.80; O 1.20 8.25 1.36; C 3.73 5.55 3.27; O 3.41 4.63 2.26"}}, {"copies": 8, "per_nm²": 7.9, "mean_of_all_copies_eV": {"rev-vdW-DF2": 0.37, "r²SCAN+rVV10": 0.42, "optB88-vdW": 0.18, "RPBE": 1.23}, "in_rev-vdW-DF2": {"copies_by_their_bonds": {"O to 2 Al and 1 Rh": 4, "O to 2 Al": 2, "O to 1 Al": 2}, "bonds_to_the_slab_Å": {"O–Al": "1.77 to 2.04", "O–Rh": "2.28 to 2.38"}, "to_the_nearest_other_copy_Å": "2.70 to 3.06", "mean_bader_charge_e": -0.85, "work_function_eV": 3.2, "largest_move_of_a_slab_atom_Å": 1.37, "the_last_copy_is_bonded": "O to 2 Al and 1 Rh", "the_last_copy's_wavenumbers_cm-1": "165 190 238 275 297 419 947 1118 1149 1385 1439 1449 2936 3010 3034", "structure_Å": "C 0.31 8.88 2.71; O 0.58 8.74 1.29; C -1.02 5.92 2.70; O -0.99 6.16 1.27; C 5.63 5.46 2.66; O 4.87 5.64 1.44; C 2.64 6.30 3.97; O 2.34 5.51 2.86; C 0.23 2.40 2.74; O 0.49 1.91 1.41; C 6.81 0.68 2.69; O 6.47 0.84 1.30; C -4.00 8.72 3.38; O -3.12 9.17 2.39; C 3.41 2.70 2.72; O 3.11 3.30 1.44"}}, {"copies": 9, "per_nm²": 8.9, "mean_of_all_copies_eV": {"rev-vdW-DF2": 0.42, "r²SCAN+rVV10": 0.48, "optB88-vdW": 0.22, "RPBE": 1.28}, "in_rev-vdW-DF2": {"copies_by_their_bonds": {"O to 2 Al and 1 Rh": 4, "O to 1 Al": 3, "O to 2 Al": 2}, "bonds_to_the_slab_Å": {"O–Al": "1.76 to 2.02", "O–Rh": "2.32 to 2.38"}, "to_the_nearest_other_copy_Å": "2.83 to 3.00", "mean_bader_charge_e": -0.84, "work_function_eV": 3.24, "largest_move_of_a_slab_atom_Å": 1.36, "the_last_copy_is_bonded": "O to 1 Al", "the_last_copy's_wavenumbers_cm-1": "85 132 136 185 198 409 1113 1141 1158 1437 1443 1448 2843 2875 2887", "structure_Å": "C 8.97 3.50 2.70; O 8.30 3.35 1.42; C 6.95 0.34 2.70; O 6.62 0.92 1.42; C 6.85 7.10 2.62; O 6.47 7.82 1.42; C 3.72 0.11 2.68; O 4.03 -0.54 1.42; C 3.79 6.32 2.67; O 4.02 6.24 1.25; C 2.33 3.45 2.68; O 2.41 3.71 1.26; C -3.24 10.10 3.76; O -3.10 10.36 2.39; C 0.12 6.76 3.61; O -0.21 6.61 2.26; C 5.97 3.45 4.15; O 5.74 3.26 2.78"}}, {"copies": 10, "per_nm²": 9.9, "mean_of_all_copies_eV": {"rev-vdW-DF2": 0.55, "r²SCAN+rVV10": 0.58, "optB88-vdW": 0.37, "RPBE": 1.49}, "in_rev-vdW-DF2": {"copies_by_their_bonds": {"O to 2 Al and 1 Rh": 4, "O to 2 Al": 4, "O to 1 Al": 2}, "bonds_to_the_slab_Å": {"O–Al": "1.78 to 2.04", "O–Rh": "2.24 to 2.36"}, "to_the_nearest_other_copy_Å": "2.63 to 3.04", "mean_bader_charge_e": -0.84, "work_function_eV": 2.97, "largest_move_of_a_slab_atom_Å": 1.35, "the_last_copy_is_bonded": "O to 2 Al", "the_last_copy's_wavenumbers_cm-1": "168 224 272 284 339 422 942 1109 1128 1391 1451 1467 2977 3047 3105", "structure_Å": "C 7.26 7.74 2.46; O 6.51 8.23 1.33; C 3.09 3.34 2.75; O 2.88 3.46 1.33; C 3.97 0.01 4.21; O 4.27 0.50 2.95; C 9.18 3.04 2.55; O 8.41 3.27 1.35; C -0.58 5.96 2.84; O -0.56 5.90 1.40; C 7.28 0.33 2.86; O 6.67 0.77 1.61; C 2.06 7.38 2.54; O 1.44 8.06 1.42; C 4.81 6.02 2.81; O 4.66 5.95 1.37; C 6.04 2.98 4.25; O 6.30 3.32 2.92; C 1.05 0.87 2.77; O 1.10 1.00 1.33"}}, {"copies": 12, "per_nm²": 11.9, "mean_of_all_copies_eV": {"rev-vdW-DF2": 0.78, "r²SCAN+rVV10": 0.8, "optB88-vdW": 0.58, "RPBE": 1.74}, "in_rev-vdW-DF2": {"copies_by_their_bonds": {"O to 1 Al": 4, "O to 2 Al": 4, "O to 2 Al and 1 Rh": 2, "O to 1 Al and 1 Rh": 2}, "bonds_to_the_slab_Å": {"O–Al": "1.75 to 2.00", "O–Rh": "2.20 to 2.23"}, "to_the_nearest_other_copy_Å": "2.61 to 2.82", "mean_bader_charge_e": -0.83, "work_function_eV": 3.53, "largest_move_of_a_slab_atom_Å": 1.62, "the_last_copy_is_bonded": "O to 1 Al", "the_last_copy's_wavenumbers_cm-1": "135 173 186 229 255 404 1144 1147 1172 1439 1445 1454 2850 2882 2892", "structure_Å": "C -2.92 8.91 4.46; O -2.96 8.87 3.08; C -1.89 6.06 2.78; O -1.20 6.26 1.50; C 2.54 8.17 2.32; O 1.58 8.32 1.26; C 1.52 5.24 2.98; O 2.02 5.09 1.65; C 5.01 1.17 2.78; O 5.70 1.37 1.50; C 1.79 1.60 2.77; O 1.25 1.28 1.45; C -0.91 3.29 2.32; O -1.87 3.44 1.25; C 3.98 4.03 4.47; O 3.94 3.99 3.08; C 5.24 6.49 2.77; O 4.70 6.16 1.45; C 7.03 3.10 4.51; O 6.72 3.35 3.18; C 8.42 0.36 2.98; O 8.92 0.21 1.65; C 0.12 7.99 4.51; O -0.18 8.23 3.18"}}, {"copies": 13, "per_nm²": 12.9, "mean_of_all_copies_eV": {"rev-vdW-DF2": 1.0, "r²SCAN+rVV10": 1.01, "optB88-vdW": 0.81, "RPBE": 2.05}, "in_rev-vdW-DF2": {"copies_by_their_bonds": {"O to 1 Al": 5, "O to 2 Al and 1 Rh": 5, "O to 1 Al and 1 Rh": 2, "C to 1 Rh; H to 1 Rh; O to 2 Al": 1}, "bonds_to_the_slab_Å": {"C–Rh": "2.43", "H–Rh": "1.88", "O–Al": "1.74 to 2.06", "O–Rh": "2.16 to 2.36"}, "to_the_nearest_other_copy_Å": "2.50 to 2.67", "mean_bader_charge_e": -0.82, "work_function_eV": 3.75, "largest_move_of_a_slab_atom_Å": 1.44, "the_last_copy_is_bonded": "O to 1 Al and 1 Rh", "the_last_copy's_wavenumbers_cm-1": "236 258 330 368 466 546 992 1120 1181 1406 1446 1479 2970 3020 3178", "structure_Å": "C 4.22 0.18 4.37; O 4.34 0.01 3.01; C 1.57 6.97 2.64; O 1.39 7.70 1.40; C 0.06 0.35 3.84; O -0.24 -0.23 2.61; C 5.36 2.48 2.45; O 5.54 1.72 1.23; C 3.68 4.81 4.08; O 3.76 4.82 2.70; C 2.22 0.86 1.84; O 1.09 1.35 1.10; C 6.80 5.09 2.98; O 7.07 5.30 1.59; C -0.74 4.49 4.26; O -0.84 4.69 2.90; C -1.39 7.51 2.73; O -1.24 6.89 1.43; C 1.56 3.51 2.59; O 1.91 3.81 1.22; C 5.55 7.36 4.11; O 5.10 7.23 2.80; C 8.45 2.21 2.35; O 8.10 3.04 1.23; C 7.12 -0.33 3.22; O 6.84 -0.41 1.82"}}], "denser_layers": "The search stopped once further copies bound over 3.5 eV more weakly than a lone one on PET-MAD. The last rows may lie past any real saturation.", "lower_structures": ["In rev-vdW-DF2, with 13 in the cell, a start in which one of the slab's atoms left its site ended 2.71 eV a cell lower, so that layer is at best metastable."], "whether_the_methods_agree_on_further_copies": {"margin_eV": 0.05, "on_each_member's_sign": {"agree": 5, "disagree": 0}, "on_each_pair's_order": {"agree": 7, "disagree": 0, "too_close_to_tell": 3}}, "doubts": ["Some of these results are doubtful; see the notes after them."], "notes_on_the_results": {"doubts": ["With 8, 9, 10, 12, 13 in the cell, atoms of the slab move by up to 1.6 Å, which the listed structures don't show. So those energies include a lifting of atoms or a rebuilding of the face, which wasn't searched for itself. They can lie several eV a cell above the lowest, so no further copy's energy is listed between such a row and the next."]}, "run_times": ["a search for a fragment's layers with the learned potential PET-MAD (134 atoms): 4,512 s on 16 vCPUs (AMD EPYC).", "anneals by molecular dynamics, and relaxations with a learned potential, and not DFT, 10 runs (69 to 129 atoms): 97 to 156 s each on one shared H100.", "relaxations with a learned potential, and not DFT, 10 runs (69 to 129 atoms): 1 to 3 s each on one shared H100.", "rev-vdW-DF2 relaxation of a slab in our DFT code, 43 runs (64 to 129 atoms): 21 to 455 s each on 16 vCPUs (AMD EPYC, Intel Xeon).", "rev-vdW-DF2 single point on a slab in our DFT code, with a search for lower electronic states, 12 runs (64 to 129 atoms): 12 to 343 s each on 16 vCPUs (AMD EPYC).", "r²SCAN+rVV10 single point on a slab in our DFT code, with a search for lower electronic states, 11 runs (64 to 129 atoms): 72 to 317 s each on 16 vCPUs (AMD EPYC, Intel Xeon).", "optB88-vdW single point on a slab in our DFT code, with a search for lower electronic states, 11 runs (64 to 129 atoms): 21 to 71 s each on 16 vCPUs (AMD EPYC, Intel Xeon).", "RPBE single point on a slab in our DFT code, with a search for lower electronic states, 11 runs (64 to 129 atoms): 18 to 49 s each on 16 vCPUs (AMD EPYC).", "rev-vdW-DF2 force constants of an adsorbate by finite differences in our DFT code, 10 runs (69 to 129 atoms): 432 to 630 s each on 16 vCPUs (AMD EPYC, Intel Xeon)."]}